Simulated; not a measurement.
{"formula": "Sc2RuAl", "space_group": "Fm-3m", "property": "Mössbauer parameters", "of": {"nucleus": "99Ru"}, "method": {"name": "r²SCAN", "program": "dft", "known_error": "In our tests its isomer shifts missed 11 measured ones by 0.06 mm/s on average, of a range of 1.9."}, "notes": ["The parameters are for atoms at rest. Velocities are for the γ ray of 89.4 keV.", "The isomer shift is against Ru metal, from the density at the nucleus by a straight line that is fitted to the measured shifts of 11 sites. Four of those are complex ions, which we calculated in salts of our own choice."], "structure": {"cell": {"a": 6.567}, "sites": [["Sc", "8c", 0.25, 0.25, 0.25], ["Ru", "4a", 0, 0, 0], ["Al", "4b", 0.5, 0.5, 0.5]], "relaxed_in": "r²SCAN", "starting_structure": "a calculated one from the Open Quantum Materials Database"}, "values": {"sites": {"Ru": {"isomer_shift_mm_per_s": 0.01, "quadrupole_coupling_mm_per_s": 0}}}, "ground_state": {"method": "r²SCAN", "program": "dft", "energy_above_hull_meV_per_atom": 64, "magnetic_order": "none"}, "notes_on_the_results": {"notes": ["By Löwdin's projections, Ru's d orbitals hold 7.48 electrons. These counts move charge from anions to cations, so they compare only between sites with like neighbours, and to about 0.03 electron.", "The remaining notes are on the crystal's structure and ground state.", "The crystal lies 64 meV per atom above another structure of this formula, one built by analogy with a form of Sc₂RuIn, in space group P4/mmm."]}, "run_times": {"this_property": ["r²SCAN single point with electric field gradients, 2 runs (4 atoms): 12 s (18×18×18 k-mesh) and 21 s (24×24×24 k-mesh) on 4 vCPUs (Intel Xeon).", "r²SCAN single point (4 atoms, 14×14×14 k-mesh): 10 s on 4 vCPUs (Intel Xeon).", "Together these used 2.9 vCPU-minutes."]}}